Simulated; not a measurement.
{"material": "amorphous Zr₀.₇Nb₀.₃O₂.₁₅ on GaN", "family": "amorphous insulators on GaN and silicon carbide", "design": {"channel": "GaN", "host": "Zr", "guest": "Nb", "share": 0.3, "nitrogen": 0}, "what": "one periodic stack of amorphous Zr₀.₇Nb₀.₃O₂.₁₅ and GaN(0001), with two interfaces", "formula": "Ga120Nb10Zr23H18N120O80", "method": "Quenched from the melt with the learned potential PET-MAD, and partly relaxed in r²SCAN with the channel's inner planes held. The barriers use this stack's line-up, HSE06 edges for the channel, and dielectric-dependent PBE0 edges for the vibrating glass. The channel is two mirrored halves, whose backs are capped with hydrogen and face each other across a gap.", "check_against_measurements": {"summary": "Barriers for holes were compared with 18 photoemission values from three groups, mostly of simple oxides on GaN. A change of insulator within one group's values was 0.63 eV off, against 1.03 eV for predicting no change, but among the metal oxides alone it was hardly better than predicting no change. Barriers for electrons failed the same check (1.6 eV off, no better than no change), and oxynitrides, the interface's own dipole and the other properties are unchecked.", "properties": {"barrier for holes": {"bar": "missed, with an error in a change of 0.63 eV, where 0.5 was allowed and predicting no change gives 1.03", "least_change_taken_as_resolved": "0.65 eV"}}, "failed": {"barrier for electrons": "an error in a change of 1.63 eV, against a bar of 0.50 and 1.60 for predicting no change"}}, "known_limit": "Against 12 measured cases on GaN and SiC, ten of this method's conduction edges were within about 0.8 eV, as often high as low. MgO's was about 3 eV too low, and that of an oxide of Al and Ti 1.5 eV too high. So a change in the barrier for electrons between insulators was no better than predicting none.", "caveats": ["By our own rule, a cell is partly crystallised if its cations' strongest Bragg peak is over half a perfect crystal's. Glassy ones have 0.15 to 0.4 of it, and some lie between.", "The hybrid's gaps of these glasses can miss those of real films by about 2 eV either way. Silica's is 9.9 eV against a measured 8.9 (Afanas'ev and Stesmans, 2000), and MgO's barriers on GaN are 2.3 eV for holes and 0.1 for electrons, against a measured 1.2 and 2.8 (Supardan and colleagues, 2019)."], "against_photoemission": "This very pair wasn't compared. In the check's ZrO₂ on GaN, the insulator's conduction edge over the channel's valence edge is 0.32 eV below one group's measured value, and the barrier for holes is 0.75 eV above one group's measured value. This design may miss by another amount.", "quench_ps": 13.8, "partly_crystallised": false, "strongest_bragg_peak_of_the_cations": 0.241, "barriers_ev": {"electrons": 0.762, "holes": 1.137}, "r2scan_gap_at_one_k_point_ev": 2.183, "largest_force_left_ev_angstrom": 0.063, "structure_from_learned_potential": {"lattice_angstrom": [[9.567, 5.524, 0.0], [-9.567, 5.524, 0.0], [0.0, 0.0, 44.62]], "sites_fractional": [["Ga", 0.0028, 0.5019, 0.6317], ["Ga", 0.1711, 0.8406, 0.6302], ["Ga", 0.0009, 0.0007, 0.6282], ["Ga", 0.1657, 0.3341, 0.6288], ["Ga", 0.3361, 0.6709, 0.6314], ["Ga", 0.3344, 0.1702, 0.6281], ["Ga", 0.5039, 0.5027, 0.6295], ["Ga", 0.6679, 0.8348, 0.6274], ["Ga", 0.5028, 0.0031, 0.6289], ["Ga", 0.6711, 0.3407, 0.6272], ["Ga", 0.838, 0.6718, 0.6275], ["Ga", 0.8346, 0.1679, 0.6293], ["N", 0.1686, 0.6702, 0.6166], ["N", 0.3384, 0.0055, 0.6143], ["N", 0.1665, 0.1684, 0.6144], ["N", 0.335, 0.5028, 0.616], ["N", 0.5008, 0.8355, 0.6146], ["N", 0.5018, 0.3366, 0.6142], ["N", 0.6669, 0.6679, 0.6141], ["N", 0.8349, 0.003, 0.6139], ["N", 0.67, 0.1706, 0.615], ["N", 0.8403, 0.5046, 0.6143], ["N", 0.0048, 0.8379, 0.6142], ["N", 1.0, 0.3343, 0.6151], ["Ga", 0.1668, 0.667, 0.572], ["Ga", 0.3339, 0.0005, 0.5708], ["Ga", 0.1665, 0.1669, 0.5706], ["Ga", 0.3338, 0.5009, 0.5715], ["Ga", 0.4995, 0.8333, 0.5709], ["Ga", 0.5001, 0.3338, 0.5705], ["Ga", 0.6663, 0.6665, 0.5705], ["Ga", 0.8337, 0.0008, 0.5705], ["Ga", 0.6671, 0.1667, 0.5709], ["Ga", 0.8352, 0.5007, 0.5707], ["Ga", 0.0012, 0.8341, 0.5706], ["Ga", 0.9998, 0.3337, 0.5711], ["N", 0.0, 0.5, 0.5563], ["N", 0.1667, 0.8333, 0.5563], ["N", 0.0, 0.0, 0.5563], ["N", 0.1667, 0.3333, 0.5563], ["N", 0.3333, 0.6667, 0.5563], ["N", 0.3333, 0.1667, 0.5563], ["N", 0.5, 0.5, 0.5563], ["N", 0.6667, 0.8333, 0.5563], ["N", 0.5, 0.0, 0.5563], ["N", 0.6667, 0.3333, 0.5563], ["N", 0.8333, 0.6667, 0.5563], ["N", 0.8333, 0.1667, 0.5563], ["Ga", 0.0, 0.5, 0.5124], ["Ga", 0.1667, 0.8333, 0.5124], ["Ga", 0.0, 0.0, 0.5124], ["Ga", 0.1667, 0.3333, 0.5124], ["Ga", 0.3333, 0.6667, 0.5124], ["Ga", 0.3333, 0.1667, 0.5124], ["Ga", 0.5, 0.5, 0.5124], ["Ga", 0.6667, 0.8333, 0.5124], ["Ga", 0.5, 0.0, 0.5124], ["Ga", 0.6667, 0.3333, 0.5124], ["Ga", 0.8333, 0.6667, 0.5124], ["Ga", 0.8333, 0.1667, 0.5124], ["N", 0.1667, 0.6667, 0.4981], ["N", 0.3333, 1.0, 0.4981], ["N", 0.1667, 0.1667, 0.4981], ["N", 0.3333, 0.5, 0.4981], ["N", 0.5, 0.8333, 0.4981], ["N", 0.5, 0.3333, 0.4981], ["N", 0.6667, 0.6667, 0.4981], ["N", 0.8333, 1.0, 0.4981], ["N", 0.6667, 0.1667, 0.4981], ["N", 0.8333, 0.5, 0.4981], ["N", 0.0, 0.8333, 0.4981], ["N", 1.0, 0.3333, 0.4981], ["Ga", 0.1667, 0.6667, 0.4542], ["Ga", 0.3333, 1.0, 0.4542], ["Ga", 0.1667, 0.1667, 0.4542], ["Ga", 0.3333, 0.5, 0.4542], ["Ga", 0.5, 0.8333, 0.4542], ["Ga", 0.5, 0.3333, 0.4542], ["Ga", 0.6667, 0.6667, 0.4542], ["Ga", 0.8333, 1.0, 0.4542], ["Ga", 0.6667, 0.1667, 0.4542], ["Ga", 0.8333, 0.5, 0.4542], ["Ga", 0.0, 0.8333, 0.4542], ["Ga", 1.0, 0.3333, 0.4542], ["N", 0.0, 0.5, 0.4398], ["N", 0.1667, 0.8333, 0.4398], ["N", 0.0, 0.0, 0.4398], ["N", 0.1667, 0.3333, 0.4398], ["N", 0.3333, 0.6667, 0.4398], ["N", 0.3333, 0.1667, 0.4398], ["N", 0.5, 0.5, 0.4398], ["N", 0.6667, 0.8333, 0.4398], ["N", 0.5, 0.0, 0.4398], ["N", 0.6667, 0.3333, 0.4398], ["N", 0.8333, 0.6667, 0.4398], ["N", 0.8333, 0.1667, 0.4398], ["Ga", 0.0, 0.5, 0.396], ["Ga", 0.1667, 0.8333, 0.396], ["Ga", 0.0, 0.0, 0.396], ["Ga", 0.1667, 0.3333, 0.396], ["Ga", 0.3333, 0.6667, 0.396], ["Ga", 0.3333, 0.1667, 0.396], ["Ga", 0.5, 0.5, 0.396], ["Ga", 0.6667, 0.8333, 0.396], ["Ga", 0.5, 0.0, 0.396], ["Ga", 0.6667, 0.3333, 0.396], ["Ga", 0.8333, 0.6667, 0.396], ["Ga", 0.8333, 0.1667, 0.396], ["N", 0.1667, 0.6667, 0.3816], ["N", 0.3333, 1.0, 0.3816], ["N", 0.1667, 0.1667, 0.3816], ["N", 0.3333, 0.5, 0.3816], ["N", 0.5, 0.8333, 0.3816], ["N", 0.5, 0.3333, 0.3816], ["N", 0.6667, 0.6667, 0.3816], ["N", 0.8333, 1.0, 0.3816], ["N", 0.6667, 0.1667, 0.3816], ["N", 0.8333, 0.5, 0.3816], ["N", 0.0, 0.8333, 0.3816], ["N", 1.0, 0.3333, 0.3816], ["H", 0.3333, 1.0, 0.3588], ["H", 0.1667, 0.1667, 0.3588], ["H", 0.3333, 0.5, 0.3588], ["H", 0.5, 0.8333, 0.3588], ["H", 0.6667, 0.6667, 0.3588], ["H", 0.6667, 0.1667, 0.3588], ["H", 0.8333, 0.5, 0.3588], ["H", 0.0, 0.8333, 0.3588], ["H", 1.0, 0.3333, 0.3588], ["Ga", 0.0032, 0.5013, 0.0004], ["Ga", 0.1642, 0.8303, 0.0024], ["Ga", 0.9918, 0.9937, 0.0011], ["Ga", 0.1627, 0.3317, 0.9984], ["Ga", 0.3343, 0.6684, 0.0005], ["Ga", 0.3277, 0.1644, 0.9993], ["Ga", 0.4982, 0.495, 0.9985], ["Ga", 0.666, 0.8324, 0.0002], ["Ga", 0.5031, 0.0043, 0.0002], ["Ga", 0.6662, 0.3326, 0.002], ["Ga", 0.8282, 0.6632, 0.0001], ["Ga", 0.8328, 0.1679, 0.0013], ["N", 0.1696, 0.6684, 0.0158], ["N", 0.3343, 0.0012, 0.0138], ["N", 0.1606, 0.1634, 0.0139], ["N", 0.3325, 0.4978, 0.0129], ["N", 0.5013, 0.8366, 0.0143], ["N", 0.4956, 0.329, 0.0143], ["N", 0.6608, 0.663, 0.0143], ["N", 0.8296, 0.999, 0.0151], ["N", 0.6665, 0.1673, 0.0155], ["N", 0.8343, 0.5003, 0.0143], ["N", 0.9945, 0.8284, 0.0151], ["N", 0.0006, 0.3336, 0.0149], ["Ga", 0.1673, 0.6667, 0.0587], ["Ga", 0.3342, 0.0009, 0.058], ["Ga", 0.166, 0.1667, 0.0577], ["Ga", 0.3333, 0.4993, 0.0573], ["Ga", 0.5004, 0.834, 0.058], ["Ga", 0.499, 0.3328, 0.058], ["Ga", 0.6656, 0.6659, 0.058], ["Ga", 0.8328, 0.9998, 0.0584], ["Ga", 0.6668, 0.1666, 0.0587], ["Ga", 0.8342, 0.5005, 0.0581], ["Ga", 0.9989, 0.8325, 0.0585], ["Ga", 0.0007, 0.3336, 0.0582], ["N", 0.0, 0.5, 0.0726], ["N", 0.1667, 0.8333, 0.0726], ["N", 0.0, 0.0, 0.0726], ["N", 0.1667, 0.3333, 0.0726], ["N", 0.3333, 0.6667, 0.0726], ["N", 0.3333, 0.1667, 0.0726], ["N", 0.5, 0.5, 0.0726], ["N", 0.6667, 0.8333, 0.0726], ["N", 0.5, 0.0, 0.0726], ["N", 0.6667, 0.3333, 0.0726], ["N", 0.8333, 0.6667, 0.0726], ["N", 0.8333, 0.1667, 0.0726], ["Ga", 0.0, 0.5, 0.1164], ["Ga", 0.1667, 0.8333, 0.1164], ["Ga", 0.0, 0.0, 0.1164], ["Ga", 0.1667, 0.3333, 0.1164], ["Ga", 0.3333, 0.6667, 0.1164], ["Ga", 0.3333, 0.1667, 0.1164], ["Ga", 0.5, 0.5, 0.1164], ["Ga", 0.6667, 0.8333, 0.1164], ["Ga", 0.5, 0.0, 0.1164], ["Ga", 0.6667, 0.3333, 0.1164], ["Ga", 0.8333, 0.6667, 0.1164], ["Ga", 0.8333, 0.1667, 0.1164], ["N", 0.1667, 0.6667, 0.1308], ["N", 0.3333, 1.0, 0.1308], ["N", 0.1667, 0.1667, 0.1308], ["N", 0.3333, 0.5, 0.1308], ["N", 0.5, 0.8333, 0.1308], ["N", 0.5, 0.3333, 0.1308], ["N", 0.6667, 0.6667, 0.1308], ["N", 0.8333, 1.0, 0.1308], ["N", 0.6667, 0.1667, 0.1308], ["N", 0.8333, 0.5, 0.1308], ["N", 0.0, 0.8333, 0.1308], ["N", 1.0, 0.3333, 0.1308], ["Ga", 0.1667, 0.6667, 0.1746], ["Ga", 0.3333, 1.0, 0.1746], ["Ga", 0.1667, 0.1667, 0.1746], ["Ga", 0.3333, 0.5, 0.1746], ["Ga", 0.5, 0.8333, 0.1746], ["Ga", 0.5, 0.3333, 0.1746], ["Ga", 0.6667, 0.6667, 0.1746], ["Ga", 0.8333, 1.0, 0.1746], ["Ga", 0.6667, 0.1667, 0.1746], ["Ga", 0.8333, 0.5, 0.1746], ["Ga", 0.0, 0.8333, 0.1746], ["Ga", 1.0, 0.3333, 0.1746], ["N", 0.0, 0.5, 0.189], ["N", 0.1667, 0.8333, 0.189], ["N", 0.0, 0.0, 0.189], ["N", 0.1667, 0.3333, 0.189], ["N", 0.3333, 0.6667, 0.189], ["N", 0.3333, 0.1667, 0.189], ["N", 0.5, 0.5, 0.189], ["N", 0.6667, 0.8333, 0.189], ["N", 0.5, 0.0, 0.189], ["N", 0.6667, 0.3333, 0.189], ["N", 0.8333, 0.6667, 0.189], ["N", 0.8333, 0.1667, 0.189], ["Ga", 0.0, 0.5, 0.2328], ["Ga", 0.1667, 0.8333, 0.2328], ["Ga", 0.0, 0.0, 0.2328], ["Ga", 0.1667, 0.3333, 0.2328], ["Ga", 0.3333, 0.6667, 0.2328], ["Ga", 0.3333, 0.1667, 0.2328], ["Ga", 0.5, 0.5, 0.2328], ["Ga", 0.6667, 0.8333, 0.2328], ["Ga", 0.5, 0.0, 0.2328], ["Ga", 0.6667, 0.3333, 0.2328], ["Ga", 0.8333, 0.6667, 0.2328], ["Ga", 0.8333, 0.1667, 0.2328], ["N", 0.1667, 0.6667, 0.2472], ["N", 0.3333, 1.0, 0.2472], ["N", 0.1667, 0.1667, 0.2472], ["N", 0.3333, 0.5, 0.2472], ["N", 0.5, 0.8333, 0.2472], ["N", 0.5, 0.3333, 0.2472], ["N", 0.6667, 0.6667, 0.2472], ["N", 0.8333, 1.0, 0.2472], ["N", 0.6667, 0.1667, 0.2472], ["N", 0.8333, 0.5, 0.2472], ["N", 0.0, 0.8333, 0.2472], ["N", 1.0, 0.3333, 0.2472], ["H", 0.3333, 1.0, 0.27], ["H", 0.1667, 0.1667, 0.27], ["H", 0.3333, 0.5, 0.27], ["H", 0.5, 0.8333, 0.27], ["H", 0.6667, 0.6667, 0.27], ["H", 0.6667, 0.1667, 0.27], ["H", 0.8333, 0.5, 0.27], ["H", 0.0, 0.8333, 0.27], ["H", 1.0, 0.3333, 0.27], ["O", 0.0419, 0.3767, 0.9081], ["O", 0.1383, 0.832, 0.8509], ["O", 0.1978, 0.8898, 0.6697], ["O", 0.8391, 0.2969, 0.7222], ["Zr", 0.1658, 0.0672, 0.8703], ["O", 0.6848, 0.8568, 0.6688], ["O", 0.4386, 0.3667, 0.7773], ["O", 0.0602, 0.8553, 0.7905], ["Zr", 0.963, 0.1917, 0.9282], ["Zr", 0.2841, 0.0311, 0.7005], ["Zr", 0.4477, 0.6028, 0.8749], ["O", 0.7786, 0.4325, 0.9115], ["O", 0.286, 0.8524, 0.7245], ["Nb", 0.9949, 0.7238, 0.8212], ["Zr", 0.5257, 0.5133, 0.806], ["O", 0.2502, 0.7612, 0.7965], ["O", 0.9152, 0.5629, 0.7936], ["O", 0.0482, 0.5289, 0.9615], ["Zr", 0.7093, 0.55, 0.6975], ["O", 0.6662, 0.2665, 0.859], ["O", 0.5081, 0.4885, 0.672], ["O", 0.6684, 0.8332, 0.9584], ["O", 0.4207, 0.4447, 0.8461], ["O", 0.0579, 0.6004, 0.8978], ["Zr", 0.0355, 0.3641, 0.7027], ["O", 0.9121, 0.5332, 0.8495], ["O", 0.8351, 0.1798, 0.9606], ["O", 0.8273, 0.9966, 0.9097], ["O", 0.254, 0.9781, 0.9045], ["O", 0.5357, 0.0283, 0.9576], ["O", 0.1177, 0.1405, 0.916], ["O", 0.5418, 0.0098, 0.899], ["Zr", 0.0168, 0.0483, 0.7512], ["O", 0.6791, 0.3557, 0.6687], ["O", 0.6104, 0.6301, 0.7238], ["O", 0.0634, 0.4864, 0.7455], ["O", 0.9749, 0.0011, 0.6697], ["O", 0.4974, 0.4558, 0.957], ["O", 0.4962, 0.947, 0.8416], ["Zr", 0.4957, 0.2454, 0.7557], ["O", 0.6929, 0.3291, 0.7777], ["O", 0.8542, 0.7634, 0.8313], ["Nb", 0.1443, 0.9769, 0.9365], ["Nb", 0.9181, 0.4292, 0.8844], ["O", 0.6275, 0.4272, 0.8273], ["O", 0.2881, 0.1533, 0.958], ["O", 0.0743, 0.1339, 0.8432], ["Zr", 0.856, 0.4626, 0.7492], ["O", 0.8921, 0.9996, 0.7901], ["O", 0.1554, 0.8514, 0.9618], ["O", 0.3231, 0.1881, 0.6695], ["Zr", 0.6905, 0.0952, 0.8603], ["O", 0.1648, 0.3313, 0.6711], ["O", 0.6536, 0.3691, 0.7241], ["Zr", 0.3178, 0.3306, 0.927], ["O", 0.5823, 0.762, 0.9026], ["O", 0.3369, 0.6897, 0.8555], ["O", 0.6036, 0.8649, 0.7882], ["Zr", 0.4174, 0.765, 0.8129], ["O", 0.6659, 0.3309, 0.9606], ["Nb", 0.1763, 0.4326, 0.7701], ["Zr", 0.3335, 0.8865, 0.8721], ["O", 0.759, 0.1693, 0.8147], ["O", 0.0366, 0.3919, 0.8009], ["O", 0.9875, 0.1564, 0.7196], ["O", 0.3573, 0.6924, 0.9596], ["O", 0.7853, 0.6478, 0.9594], ["O", 0.7848, 0.984, 0.844], ["Zr", 0.4385, 0.8417, 0.7014], ["O", 0.8259, 0.1582, 0.6733], ["O", 0.8379, 0.8943, 0.7304], ["O", 0.8695, 0.6167, 0.7276], ["O", 0.516, 0.0155, 0.6709], ["O", 0.5164, 0.2366, 0.9114], ["O", 0.0116, 0.4753, 0.6723], ["Zr", 0.7832, 0.3678, 0.8191], ["O", 0.4863, 0.1053, 0.72], ["O", 0.7517, 0.6672, 0.9062], ["O", 0.4401, 0.724, 0.7393], ["O", 0.143, 0.9812, 0.7362], ["Nb", 0.8303, 0.9898, 0.6922], ["O", 0.1592, 0.3282, 0.9566], ["Zr", 0.6653, 0.2069, 0.6958], ["O", 0.1121, 0.2362, 0.7776], ["Nb", 0.7478, 0.8483, 0.8142], ["O", 0.6464, 0.9436, 0.7197], ["O", 0.7864, 0.2099, 0.9043], ["O", 0.9633, 0.9612, 0.9598], ["Nb", 0.636, 0.1925, 0.9294], ["O", 0.3593, 0.6925, 0.6723], ["Zr", 0.9617, 0.1915, 0.8171], ["Zr", 0.2338, 0.8875, 0.7659], ["O", 0.3568, 0.1014, 0.8538], ["O", 0.5237, 0.4626, 0.9], ["Nb", 0.8071, 0.8362, 0.9271], ["O", 0.3441, 0.2353, 0.7251], ["O", 0.3076, 0.2561, 0.8849], ["O", 0.384, 0.0645, 0.7785], ["O", 0.9184, 0.2914, 0.8553], ["Nb", 0.6239, 0.7783, 0.7457], ["Zr", 0.3338, 0.3587, 0.6947], ["Zr", 0.1782, 0.5714, 0.9287], ["O", 0.314, 0.5043, 0.9102], ["Nb", 0.6695, 0.5025, 0.9301], ["O", 0.8303, 0.6741, 0.6677], ["Zr", 0.4945, 0.3069, 0.864], ["Zr", 0.5053, 0.8464, 0.9315], ["O", 0.3209, 0.7721, 0.9097], ["O", 0.9891, 0.8794, 0.909], ["O", 0.3414, 0.5552, 0.7929], ["O", 0.5711, 0.7088, 0.8345], ["O", 0.6768, 0.6897, 0.7819], ["O", 0.2306, 0.4149, 0.728]]}, "structure_after_r2scan": {"lattice_angstrom": [[9.567, 5.524, 0.0], [-9.567, 5.524, 0.0], [0.0, 0.0, 44.62]], "sites_fractional": [["Ga", 0.003, 0.5001, 0.6315], ["Ga", 0.1702, 0.8386, 0.6294], ["Ga", 0.0003, 0.9993, 0.6279], ["Ga", 0.166, 0.333, 0.6288], ["Ga", 0.3364, 0.6703, 0.6306], ["Ga", 0.3339, 0.168, 0.6283], ["Ga", 0.503, 0.5007, 0.6299], ["Ga", 0.6675, 0.8333, 0.627], ["Ga", 0.5029, 0.0015, 0.6282], ["Ga", 0.6707, 0.3387, 0.6269], ["Ga", 0.8369, 0.6694, 0.6273], ["Ga", 0.8341, 0.1663, 0.6289], ["N", 0.1681, 0.6686, 0.6162], ["N", 0.3382, 0.0044, 0.614], ["N", 0.1665, 0.1672, 0.6144], ["N", 0.3351, 0.5015, 0.616], ["N", 0.5012, 0.8346, 0.614], ["N", 0.5013, 0.3351, 0.6142], ["N", 0.6658, 0.6658, 0.6141], ["N", 0.8346, 0.0019, 0.6136], ["N", 0.6702, 0.1696, 0.6145], ["N", 0.8403, 0.503, 0.6142], ["N", 0.0033, 0.836, 0.6139], ["N", 0.0003, 0.3329, 0.615], ["Ga", 0.1666, 0.6667, 0.5718], ["Ga", 0.334, 0.0006, 0.5707], ["Ga", 0.1666, 0.1668, 0.5707], ["Ga", 0.334, 0.5007, 0.5715], ["Ga", 0.4996, 0.8333, 0.5707], ["Ga", 0.4999, 0.3337, 0.5707], ["Ga", 0.666, 0.6661, 0.5706], ["Ga", 0.8336, 0.0007, 0.5703], ["Ga", 0.6672, 0.1667, 0.5707], ["Ga", 0.8353, 0.5006, 0.5707], ["Ga", 0.0009, 0.8339, 0.5705], ["Ga", 0.9999, 0.3335, 0.5711], ["N", 0.0, 0.5, 0.5563], ["N", 0.1667, 0.8333, 0.5563], ["N", 0.0, 0.0, 0.5563], ["N", 0.1667, 0.3333, 0.5563], ["N", 0.3333, 0.6667, 0.5563], ["N", 0.3333, 0.1667, 0.5563], ["N", 0.5, 0.5, 0.5563], ["N", 0.6667, 0.8333, 0.5563], ["N", 0.5, 0.0, 0.5563], ["N", 0.6667, 0.3333, 0.5563], ["N", 0.8333, 0.6667, 0.5563], ["N", 0.8333, 0.1667, 0.5563], ["Ga", 0.0, 0.5, 0.5124], ["Ga", 0.1667, 0.8333, 0.5124], ["Ga", 0.0, 0.0, 0.5124], ["Ga", 0.1667, 0.3333, 0.5124], ["Ga", 0.3333, 0.6667, 0.5124], ["Ga", 0.3333, 0.1667, 0.5124], ["Ga", 0.5, 0.5, 0.5124], ["Ga", 0.6667, 0.8333, 0.5124], ["Ga", 0.5, 0.0, 0.5124], ["Ga", 0.6667, 0.3333, 0.5124], ["Ga", 0.8333, 0.6667, 0.5124], ["Ga", 0.8333, 0.1667, 0.5124], ["N", 0.1667, 0.6667, 0.4981], ["N", 0.3333, 1.0, 0.4981], ["N", 0.1667, 0.1667, 0.4981], ["N", 0.3333, 0.5, 0.4981], ["N", 0.5, 0.8333, 0.4981], ["N", 0.5, 0.3333, 0.4981], ["N", 0.6667, 0.6667, 0.4981], ["N", 0.8333, 1.0, 0.4981], ["N", 0.6667, 0.1667, 0.4981], ["N", 0.8333, 0.5, 0.4981], ["N", 0.0, 0.8333, 0.4981], ["N", 1.0, 0.3333, 0.4981], ["Ga", 0.1667, 0.6667, 0.4542], ["Ga", 0.3333, 1.0, 0.4542], ["Ga", 0.1667, 0.1667, 0.4542], ["Ga", 0.3333, 0.5, 0.4542], ["Ga", 0.5, 0.8333, 0.4542], ["Ga", 0.5, 0.3333, 0.4542], ["Ga", 0.6667, 0.6667, 0.4542], ["Ga", 0.8333, 1.0, 0.4542], ["Ga", 0.6667, 0.1667, 0.4542], ["Ga", 0.8333, 0.5, 0.4542], ["Ga", 0.0, 0.8333, 0.4542], ["Ga", 1.0, 0.3333, 0.4542], ["N", 0.0, 0.5, 0.4398], ["N", 0.1667, 0.8333, 0.4398], ["N", 0.0, 0.0, 0.4398], ["N", 0.1667, 0.3333, 0.4398], ["N", 0.3333, 0.6667, 0.4398], ["N", 0.3333, 0.1667, 0.4398], ["N", 0.5, 0.5, 0.4398], ["N", 0.6667, 0.8333, 0.4398], ["N", 0.5, 0.0, 0.4398], ["N", 0.6667, 0.3333, 0.4398], ["N", 0.8333, 0.6667, 0.4398], ["N", 0.8333, 0.1667, 0.4398], ["Ga", 0.0, 0.5, 0.396], ["Ga", 0.1667, 0.8333, 0.396], ["Ga", 0.0, 0.0, 0.396], ["Ga", 0.1667, 0.3333, 0.396], ["Ga", 0.3333, 0.6667, 0.396], ["Ga", 0.3333, 0.1667, 0.396], ["Ga", 0.5, 0.5, 0.396], ["Ga", 0.6667, 0.8333, 0.396], ["Ga", 0.5, 0.0, 0.396], ["Ga", 0.6667, 0.3333, 0.396], ["Ga", 0.8333, 0.6667, 0.396], ["Ga", 0.8333, 0.1667, 0.396], ["N", 0.1667, 0.6667, 0.3816], ["N", 0.3333, 1.0, 0.3816], ["N", 0.1667, 0.1667, 0.3816], ["N", 0.3333, 0.5, 0.3816], ["N", 0.5, 0.8333, 0.3816], ["N", 0.5, 0.3333, 0.3816], ["N", 0.6667, 0.6667, 0.3816], ["N", 0.8333, 1.0, 0.3816], ["N", 0.6667, 0.1667, 0.3816], ["N", 0.8333, 0.5, 0.3816], ["N", 0.0, 0.8333, 0.3816], ["N", 1.0, 0.3333, 0.3816], ["H", 0.3333, 1.0, 0.3588], ["H", 0.1667, 0.1667, 0.3588], ["H", 0.3333, 0.5, 0.3588], ["H", 0.5, 0.8333, 0.3588], ["H", 0.6667, 0.6667, 0.3588], ["H", 0.6667, 0.1667, 0.3588], ["H", 0.8333, 0.5, 0.3588], ["H", 0.0, 0.8333, 0.3588], ["H", 1.0, 0.3333, 0.3588], ["Ga", 0.0026, 0.5004, 0.9999], ["Ga", 0.1636, 0.8295, 0.0023], ["Ga", 0.9913, 0.9935, 0.0006], ["Ga", 0.1625, 0.3311, 0.9985], ["Ga", 0.3338, 0.667, 0.0004], ["Ga", 0.3273, 0.163, 0.9992], ["Ga", 0.498, 0.4943, 0.9985], ["Ga", 0.6661, 0.8319, 0.9998], ["Ga", 0.5026, 0.003, 0.0002], ["Ga", 0.6655, 0.3318, 0.0015], ["Ga", 0.8284, 0.6634, 0.9998], ["Ga", 0.8323, 0.1672, 0.0014], ["N", 0.1688, 0.6672, 0.0154], ["N", 0.3337, 0.0, 0.0137], ["N", 0.1606, 0.1626, 0.0137], ["N", 0.3325, 0.4969, 0.013], ["N", 0.5013, 0.8355, 0.014], ["N", 0.4953, 0.3282, 0.0142], ["N", 0.6611, 0.6626, 0.014], ["N", 0.8295, 0.9981, 0.0149], ["N", 0.666, 0.1669, 0.0153], ["N", 0.8337, 0.4998, 0.0139], ["N", 0.9943, 0.8287, 0.0149], ["N", 0.0004, 0.3331, 0.0148], ["Ga", 0.1671, 0.6665, 0.0586], ["Ga", 0.334, 0.0007, 0.058], ["Ga", 0.1658, 0.1665, 0.0577], ["Ga", 0.3332, 0.4991, 0.0574], ["Ga", 0.5004, 0.8339, 0.058], ["Ga", 0.499, 0.3327, 0.058], ["Ga", 0.6656, 0.6659, 0.0579], ["Ga", 0.8328, 0.9997, 0.0584], ["Ga", 0.6666, 0.1666, 0.0587], ["Ga", 0.8341, 0.5005, 0.0579], ["Ga", 0.9987, 0.8326, 0.0584], ["Ga", 0.0007, 0.3336, 0.0581], ["N", 0.0, 0.5, 0.0726], ["N", 0.1667, 0.8333, 0.0726], ["N", 0.0, 0.0, 0.0726], ["N", 0.1667, 0.3333, 0.0726], ["N", 0.3333, 0.6667, 0.0726], ["N", 0.3333, 0.1667, 0.0726], ["N", 0.5, 0.5, 0.0726], ["N", 0.6667, 0.8333, 0.0726], ["N", 0.5, 0.0, 0.0726], ["N", 0.6667, 0.3333, 0.0726], ["N", 0.8333, 0.6667, 0.0726], ["N", 0.8333, 0.1667, 0.0726], ["Ga", 0.0, 0.5, 0.1164], ["Ga", 0.1667, 0.8333, 0.1164], ["Ga", 0.0, 0.0, 0.1164], ["Ga", 0.1667, 0.3333, 0.1164], ["Ga", 0.3333, 0.6667, 0.1164], ["Ga", 0.3333, 0.1667, 0.1164], ["Ga", 0.5, 0.5, 0.1164], ["Ga", 0.6667, 0.8333, 0.1164], ["Ga", 0.5, 0.0, 0.1164], ["Ga", 0.6667, 0.3333, 0.1164], ["Ga", 0.8333, 0.6667, 0.1164], ["Ga", 0.8333, 0.1667, 0.1164], ["N", 0.1667, 0.6667, 0.1308], ["N", 0.3333, 1.0, 0.1308], ["N", 0.1667, 0.1667, 0.1308], ["N", 0.3333, 0.5, 0.1308], ["N", 0.5, 0.8333, 0.1308], ["N", 0.5, 0.3333, 0.1308], ["N", 0.6667, 0.6667, 0.1308], ["N", 0.8333, 1.0, 0.1308], ["N", 0.6667, 0.1667, 0.1308], ["N", 0.8333, 0.5, 0.1308], ["N", 0.0, 0.8333, 0.1308], ["N", 1.0, 0.3333, 0.1308], ["Ga", 0.1667, 0.6667, 0.1746], ["Ga", 0.3333, 1.0, 0.1746], ["Ga", 0.1667, 0.1667, 0.1746], ["Ga", 0.3333, 0.5, 0.1746], ["Ga", 0.5, 0.8333, 0.1746], ["Ga", 0.5, 0.3333, 0.1746], ["Ga", 0.6667, 0.6667, 0.1746], ["Ga", 0.8333, 1.0, 0.1746], ["Ga", 0.6667, 0.1667, 0.1746], ["Ga", 0.8333, 0.5, 0.1746], ["Ga", 0.0, 0.8333, 0.1746], ["Ga", 1.0, 0.3333, 0.1746], ["N", 0.0, 0.5, 0.189], ["N", 0.1667, 0.8333, 0.189], ["N", 0.0, 0.0, 0.189], ["N", 0.1667, 0.3333, 0.189], ["N", 0.3333, 0.6667, 0.189], ["N", 0.3333, 0.1667, 0.189], ["N", 0.5, 0.5, 0.189], ["N", 0.6667, 0.8333, 0.189], ["N", 0.5, 0.0, 0.189], ["N", 0.6667, 0.3333, 0.189], ["N", 0.8333, 0.6667, 0.189], ["N", 0.8333, 0.1667, 0.189], ["Ga", 0.0, 0.5, 0.2328], ["Ga", 0.1667, 0.8333, 0.2328], ["Ga", 0.0, 0.0, 0.2328], ["Ga", 0.1667, 0.3333, 0.2328], ["Ga", 0.3333, 0.6667, 0.2328], ["Ga", 0.3333, 0.1667, 0.2328], ["Ga", 0.5, 0.5, 0.2328], ["Ga", 0.6667, 0.8333, 0.2328], ["Ga", 0.5, 0.0, 0.2328], ["Ga", 0.6667, 0.3333, 0.2328], ["Ga", 0.8333, 0.6667, 0.2328], ["Ga", 0.8333, 0.1667, 0.2328], ["N", 0.1667, 0.6667, 0.2472], ["N", 0.3333, 1.0, 0.2472], ["N", 0.1667, 0.1667, 0.2472], ["N", 0.3333, 0.5, 0.2472], ["N", 0.5, 0.8333, 0.2472], ["N", 0.5, 0.3333, 0.2472], ["N", 0.6667, 0.6667, 0.2472], ["N", 0.8333, 1.0, 0.2472], ["N", 0.6667, 0.1667, 0.2472], ["N", 0.8333, 0.5, 0.2472], ["N", 0.0, 0.8333, 0.2472], ["N", 1.0, 0.3333, 0.2472], ["H", 0.3333, 1.0, 0.27], ["H", 0.1667, 0.1667, 0.27], ["H", 0.3333, 0.5, 0.27], ["H", 0.5, 0.8333, 0.27], ["H", 0.6667, 0.6667, 0.27], ["H", 0.6667, 0.1667, 0.27], ["H", 0.8333, 0.5, 0.27], ["H", 0.0, 0.8333, 0.27], ["H", 1.0, 0.3333, 0.27], ["O", 0.0412, 0.3662, 0.9078], ["O", 0.1403, 0.8059, 0.8497], ["O", 0.1936, 0.8865, 0.6687], ["O", 0.8375, 0.2914, 0.7214], ["Zr", 0.1627, 0.0669, 0.8717], ["O", 0.6852, 0.8547, 0.6681], ["O", 0.4429, 0.365, 0.7753], ["O", 0.0535, 0.8269, 0.7913], ["Zr", 0.9614, 0.1841, 0.9291], ["Zr", 0.2724, 0.02, 0.7008], ["Zr", 0.4488, 0.5972, 0.8747], ["O", 0.7695, 0.4234, 0.9101], ["O", 0.2792, 0.8436, 0.7232], ["Nb", 0.9864, 0.702, 0.8229], ["Zr", 0.5227, 0.5064, 0.8054], ["O", 0.2592, 0.7445, 0.7921], ["O", 0.9047, 0.5442, 0.7939], ["O", 0.0426, 0.5213, 0.9607], ["Zr", 0.7082, 0.5442, 0.6978], ["O", 0.6561, 0.248, 0.8581], ["O", 0.5041, 0.4813, 0.6723], ["O", 0.6688, 0.8326, 0.958], ["O", 0.4223, 0.4401, 0.8462], ["O", 0.0549, 0.5889, 0.8975], ["Zr", 0.0359, 0.3624, 0.703], ["O", 0.9045, 0.5162, 0.8495], ["O", 0.8324, 0.174, 0.9607], ["O", 0.8266, 0.9952, 0.9081], ["O", 0.2462, 0.9674, 0.9042], ["O", 0.5317, 0.0217, 0.9577], ["O", 0.1193, 0.1391, 0.916], ["O", 0.5432, 0.0001, 0.8994], ["Zr", 0.0184, 0.0477, 0.7506], ["O", 0.6799, 0.3502, 0.6683], ["O", 0.6166, 0.6317, 0.7237], ["O", 0.0594, 0.4781, 0.746], ["O", 0.973, 0.998, 0.6691], ["O", 0.4982, 0.4562, 0.9568], ["O", 0.4931, 0.9393, 0.8417], ["Zr", 0.4881, 0.2315, 0.7555], ["O", 0.684, 0.3088, 0.7772], ["O", 0.8524, 0.7527, 0.8325], ["Nb", 0.1416, 0.9726, 0.9368], ["Nb", 0.9146, 0.4167, 0.8849], ["O", 0.6189, 0.4111, 0.8264], ["O", 0.2888, 0.1483, 0.9576], ["O", 0.0718, 0.1253, 0.8428], ["Zr", 0.8504, 0.4505, 0.7497], ["O", 0.894, 0.9901, 0.7897], ["O", 0.1492, 0.8443, 0.9616], ["O", 0.3214, 0.1826, 0.6697], ["Zr", 0.6897, 0.0833, 0.8612], ["O", 0.167, 0.3302, 0.671], ["O", 0.6455, 0.3591, 0.7239], ["Zr", 0.3193, 0.328, 0.9272], ["O", 0.5843, 0.758, 0.9029], ["O", 0.3377, 0.6799, 0.8549], ["O", 0.6058, 0.8568, 0.7875], ["Zr", 0.4217, 0.7602, 0.813], ["O", 0.6634, 0.3291, 0.96], ["Nb", 0.1771, 0.4298, 0.7707], ["Zr", 0.3295, 0.8767, 0.8722], ["O", 0.7599, 0.1599, 0.8139], ["O", 0.0419, 0.3875, 0.8017], ["O", 0.99, 0.1538, 0.7183], ["O", 0.354, 0.6844, 0.9595], ["O", 0.789, 0.6505, 0.9586], ["O", 0.783, 0.9754, 0.8431], ["Zr", 0.4387, 0.8413, 0.701], ["O", 0.8243, 0.1548, 0.6723], ["O", 0.8366, 0.8944, 0.7299], ["O", 0.8697, 0.6045, 0.727], ["O", 0.5193, 0.0129, 0.6697], ["O", 0.5077, 0.218, 0.9104], ["O", 0.0133, 0.4718, 0.6719], ["Zr", 0.7711, 0.3507, 0.8189], ["O", 0.479, 0.0953, 0.7186], ["O", 0.752, 0.6645, 0.9053], ["O", 0.4439, 0.7226, 0.7377], ["O", 0.1281, 0.9614, 0.736], ["Nb", 0.8287, 0.988, 0.6917], ["O", 0.1605, 0.3272, 0.9565], ["Zr", 0.6617, 0.2007, 0.6954], ["O", 0.1107, 0.2319, 0.7769], ["Nb", 0.7518, 0.838, 0.8142], ["O", 0.6472, 0.9446, 0.7189], ["O", 0.7832, 0.2054, 0.9046], ["O", 0.9635, 0.965, 0.9588], ["Nb", 0.6308, 0.1855, 0.9295], ["O", 0.3607, 0.6962, 0.6712], ["Zr", 0.9603, 0.1838, 0.817], ["Zr", 0.2229, 0.8679, 0.765], ["O", 0.348, 0.0924, 0.8539], ["O", 0.5265, 0.4543, 0.9004], ["Nb", 0.8037, 0.8333, 0.9258], ["O", 0.3274, 0.217, 0.7259], ["O", 0.3073, 0.2563, 0.8845], ["O", 0.3703, 0.0492, 0.7767], ["O", 0.9125, 0.2778, 0.8559], ["Nb", 0.6271, 0.7791, 0.7455], ["Zr", 0.33, 0.3499, 0.6954], ["Zr", 0.1764, 0.562, 0.9288], ["O", 0.315, 0.4982, 0.9097], ["Nb", 0.672, 0.5022, 0.9305], ["O", 0.8242, 0.667, 0.6674], ["Zr", 0.4916, 0.2971, 0.8638], ["Zr", 0.5029, 0.8398, 0.9318], ["O", 0.3192, 0.7618, 0.9092], ["O", 0.9875, 0.8805, 0.9079], ["O", 0.3479, 0.5492, 0.7924], ["O", 0.573, 0.7021, 0.8343], ["O", 0.6788, 0.6822, 0.7821], ["O", 0.2296, 0.4109, 0.7282]]}, "definitions": "The barrier for holes is the channel's valence edge less the insulator's, and that for electrons is the insulator's conduction edge less the channel's. By our own rule, the glass's valence edge passes over one filled level for every 20 anions, which in oxides usually puts it 0.2 to 0.7 eV under the highest, and with nitrogen can put it further. Its conduction edge passes over up to as many empty levels that are spread over fewer than ten atoms.", "run_times": ["r²SCAN and HSE06 on the channel's crystal (4 atoms): 11 s on 16 vCPUs (Intel Xeon).", "melt, quench and vibrations of the glass with PET-MAD, 6 runs (104 atoms): 1,535 to 2,185 s each on 4 vCPUs (AMD EPYC).", "r²SCAN relaxation of the glass in the DFT code, 6 runs (104 atoms): 171 to 678 s each on 16 vCPUs (AMD EPYC, Intel Xeon).", "levels of the glass in the DFT code, once with HSE06 and twice with dielectric-dependent PBE0, 6 runs (104 atoms): 225 to 460 s each on 16 vCPUs (AMD EPYC, Intel Xeon).", "melt and quench of the insulator on the channel with PET-MAD, 10 runs (281 atoms): 625 to 1,730 s each on 16 vCPUs (AMD EPYC, Intel Xeon).", "r²SCAN relaxation of the stack in the DFT code, 10 runs (371 atoms): 413 to 655 s each on 16 vCPUs (AMD EPYC, Intel Xeon)."]}